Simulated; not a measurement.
{"formula": "TiCo5", "space_group": "Cmmm", "property": "electric field gradients and quadrupole couplings", "method": {"name": "r²SCAN", "program": "dft", "known_error": "In our tests on 74 crystals, none a known magnet or with a U, 83 quadrupole couplings lay typically 10% from the measured ones, but small ones can be far off, and in four salts with nearly degenerate d orbitals Fe's Mössbauer splittings were mostly 1.6 to 3 times too large."}, "notes": ["The gradients are for atoms at rest. Vzz is the tensor's principal value of largest size. A coupling is the size of eQVzz/h, for the isotope's tabulated quadrupole moment Q (Stone, IAEA, INDC(NDS)-0833, 2021). A site's number counts its element's sites in the structure's order.", "The gradients are those of the magnetic state, whose order, uneven filling of the orbitals or slight distortion can give a site a gradient or an asymmetry that the structure's symmetry forbids. Where it makes a site's atoms differ, the largest is given. An NQR line leaves out the hyperfine field of that order, which would split it.", "The remaining notes are on the crystal's structure and ground state.", "r²SCAN puts the magnetic metals Cr, Fe and Co too low in energy beside many of their compounds, so one that has been made can seem unstable, most of all where that element is among its competing phases.", "r²SCAN can give a metal moments that are too large, or that the real one lacks, and can choose the wrong order."], "caution": "Some of these results are doubtful; see the notes after them.", "values": {"sites": {"Ti": {"Vzz_1e21_V_per_m2": 0.47, "asymmetry": 0.89, "isotope": "49Ti", "quadrupole_coupling_size_MHz": 2.81, "highest_NQR_line_MHz": 0.552}, "Co1": {"Vzz_1e21_V_per_m2": -6.21, "asymmetry": 0.05, "Vzz_axis": "along b", "isotope": "59Co", "quadrupole_coupling_size_MHz": 63.1, "highest_NQR_line_MHz": 13.5}, "Co2": {"Vzz_1e21_V_per_m2": -1.35, "asymmetry": 0.07, "Vzz_axis": "along b", "isotope": "59Co", "quadrupole_coupling_size_MHz": 13.8, "highest_NQR_line_MHz": 2.95}, "Co3": {"Vzz_1e21_V_per_m2": 0.76, "asymmetry": 0.36, "Vzz_axis": "along a", "isotope": "59Co", "quadrupole_coupling_size_MHz": 7.71, "highest_NQR_line_MHz": 1.63}}}, "structure": {"cell": {"a": 3.483, "b": 10.996, "c": 3.575}, "sites": [["Ti", "2a", 0, 0, 0], ["Co", "2c", 0.5, 0, 0.5], ["Co", "4i", 0, 0.3259, 0], ["Co", "4j", 0, 0.1739, 0.5]], "relaxed_in": "r²SCAN", "starting_structure": "a calculated one from the Alexandria database"}, "ground_state": {"method": "r²SCAN", "program": "dft", "energy_above_hull_meV_per_atom": 39, "magnetic_order": "ferrimagnetic"}, "notes_on_the_results": {"notes": ["By Löwdin's projections, Co1's d orbitals hold 7.85 electrons, and dxy + dx²−y² − (dxz + dyz)/2 − dz² is −0.09, with z along the axis of Vzz; Co2's d orbitals hold 7.78 electrons, and dxy + dx²−y² − (dxz + dyz)/2 − dz² is −0.06, with z along the axis of Vzz; Co3's d orbitals hold 7.79 electrons, and dxy + dx²−y² − (dxz + dyz)/2 − dz² is +0.03, with z along the axis of Vzz. These counts move charge from anions to cations, so they compare only between sites with like neighbours, and to about 0.03 electron. A positive imbalance makes Vzz more positive, but uneven p orbitals, which aren't counted, often outweigh it.", "At Ti, a coarser mesh of k-points may change the gradient by up to a quarter, or by 0.04 × 10²¹ V/m² where it is small.", "Where the asymmetry is near 1, Vzz's sign and axis say little."]}, "run_times": {"this_property": ["r²SCAN single point with electric field gradients, 2 runs (6 atoms, spin-polarised): 53 s (2,592 k-points) and 2.5 min (5,760 k-points) on 16 vCPUs (AMD EPYC).", "r²SCAN single point (6 atoms, 1,344 k-points, spin-polarised): 2.1 min on 4 vCPUs (AMD EPYC).", "Together these used 62 vCPU-minutes."]}}